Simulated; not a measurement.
{"formula": "AgSnSb2Te4", "space_group": "P2/m", "property": "Mössbauer parameters", "of": {"nucleus": "121Sb"}, "method": {"name": "r²SCAN+rVV10", "program": "dft", "known_error": "In our tests its isomer shifts missed 16 measured ones by 0.5 mm/s on average, and its quadrupole couplings missed 83 measured ones of various elements, three of them Sb's, by 10% in the median."}, "notes": ["The parameters are for atoms at rest. Velocities are for the γ ray of 37.13 keV. The coupling is eQVzz, for the ground level's tabulated quadrupole moment Q of −543 mb (Stone, IAEA, INDC(NDS)-0833, 2021). A site's number counts its element's sites in the structure's order.", "The isomer shift is against InSb, from the density at the nucleus by a straight line that is fitted to the measured shifts of 16 sites. In our tests that line put InSb itself at +0.47 mm/s, and not at zero. How well it ranks similar crystals hasn't been tested.", "Spin–orbit coupling is left out, which can move the gradients at and beside Sn, Sb and Te. In our tests it moved some heavy elements' by next to nothing, and Bi's in Bi₂Se₃ by over half."], "caution": "Some of these results are doubtful; see the notes after them.", "values": {"sites": {"Sb1": {"isomer_shift_mm_per_s": -5.15, "quadrupole_coupling_mm_per_s": -0.68}, "Sb2": {"isomer_shift_mm_per_s": -5.92, "quadrupole_coupling_mm_per_s": -0.34}}, "mean_isomer_shift_mm_per_s": -5.53}, "structure": {"cell": {"a": 7.538, "b": 4.385, "c": 7.536, "beta": 109.34}, "sites": [["Ag", "1a", 0, 0, 0], ["Sn", "1e", 0.5, 0.5, 0], ["Sb", "1f", 0, 0.5, 0.5], ["Sb", "1g", 0.5, 0, 0.5], ["Te", "2m", 0.2432, 0, 0.7557], ["Te", "2n", 0.243, 0.5, 0.2434]], "relaxed_in": "r²SCAN+rVV10", "starting_structure": "a calculated one from the Alexandria database"}, "ground_state": {"method": "r²SCAN+rVV10", "program": "dft", "energy_above_hull_meV_per_atom": 76, "magnetic_order": "none"}, "notes_on_the_results": {"notes": ["At Sb1, a coarser mesh of k-points changes the quadrupole coupling by 0.26 mm/s.", "So its gradient, in 10²¹ V/m², isn't given as a value: Vzz = +1.55 at 26° to its shortest bond (to Te) and η = 0.08.", "At Sb2, a coarser mesh of k-points changes the quadrupole coupling by 0.27 mm/s.", "So its gradient, in 10²¹ V/m², isn't given as a value: Vzz = +0.77 along b and η = 0.35.", "By Löwdin's projections, Sb1's valence shell holds 1.90 s and 2.91 p electrons, of which the p orbital along the axis of Vzz holds 0.97 electrons, and the two across it 0.97 each on average; Sb2's valence shell holds 1.95 s and 2.81 p electrons, of which the p orbital along the axis of Vzz holds 0.94 electrons, and the two across it 0.94 each on average. These counts move charge from anions to cations, so they compare only between sites with like neighbours, and to about 0.03 electron. In our tests an imbalance of under 0.2 electron followed the gradient poorly. In a few test crystals an s electron was worth about −19 mm/s of shift, and a p electron +1."]}, "run_times": {"this_property": ["r²SCAN+rVV10 single point with electric field gradients, 2 runs (8 atoms): 24 s (864 k-points) and 40 s (1,760 k-points) on 16 vCPUs (AMD EPYC).", "r²SCAN+rVV10 single point (8 atoms, 384 k-points): 18 s on 16 vCPUs (AMD EPYC).", "Together these used 22 vCPU-minutes."]}}